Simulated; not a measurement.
{"formula": "MgCu3Zn3", "space_group": "P6_3/m", "property": "relaxed structure and formation energy", "method": {"name": "r²SCAN", "program": "dft", "known_error": "On alloys and other crystals with few anions or none in our tests, it missed measured formation enthalpies by 0.05 eV per atom and volumes by 1.5% on average. Its competing phases and elements may have used any of our builds. Put on one zero, their energies agreed within 0.13 meV per atom in nine of ten, but about one magnetic run in fifty ended in another state."}, "notes": ["A learned potential took the relaxation's first steps, and DFT finished it. No distortion of lower symmetry was looked for, except any that an order of spins or orbitals brings, so the crystal may be unstable against one.", "The hull is built from a list of measured and predicted phases of these elements, in the same method. Most of those were relaxed by a learned potential and then loosely by DFT, which in a few left the potential's cell as it was.", "In our tests the cohesive energies of 22 transition metals missed by 0.4 eV per atom on average, and a compound carries its elements' errors in proportion.", "The states at the Fermi level are averaged over about 0.1 eV.", "The formation energy is relative to hcp Mg, fcc Cu and hcp Zn.", "Our list of phases has no other structure of this formula, so none was compared."], "structure": {"cell": {"a": 7.087, "c": 4.284}, "sites": [["Mg", "2c", "1/3", "2/3", 0.25], ["Cu", "6h", 0.4694, 0.0897, 0.25], ["Zn", "6h", 0.0236, 0.7887, 0.25]], "relaxed_in": "r²SCAN", "before_relaxation": {"source": "a calculated one from the Alexandria database", "space_group": "P6_3/m", "cell": {"a": 7.205, "c": 4.334}, "sites": [["Mg", "2c", "1/3", "2/3", 0.25], ["Cu", "6h", 0.4697, 0.0889, 0.25], ["Zn", "6h", 0.023, 0.7871, 0.25]]}}, "values": {"formation_energy_eV_per_atom": -0.086, "energy_above_hull_meV_per_atom": 66, "cohesive_energy_eV_per_atom": 2.63, "band_gap_eV": 0.0, "states_at_fermi_level_per_eV_per_atom": 0.27, "unenhanced_sommerfeld_coefficient_mJ_per_K2_per_mol_of_atoms": 0.63, "density_g_per_cm3": 7.33, "volume_Å3_per_atom": 13.31, "magnetic_order": "none", "dimensions_of_bonding": 3, "is_polar": false, "nearest_neighbours_Å": {"Cu–Zn": 2.51, "Mg–Cu": 2.65}, "neighbours": {"Mg": "9 Cu (3 at 2.65 and 6 at 2.67 Å) and 3 Zn at 2.73 Å [anticuboctahedron]", "Cu": "5 Zn at 2.51 to 2.79 Å, 4 Cu (2 at 2.63 and 2 at 2.75 Å) and 3 Mg (1 at 2.65 and 2 at 2.67 Å) [anticuboctahedron]", "Zn": "5 Cu at 2.51 to 2.79 Å, 6 Zn (4 at 2.67 and 2 at 2.75 Å) and 1 Mg at 2.73 Å [anticuboctahedron]"}, "lowest_mixture_of_other_formulas": [{"formula": "MgCuZn", "space_group": "Imma", "share_of_atoms": 0.429, "formation_energy_eV_per_atom": -0.208, "structure_is_from": "the Materials Project"}, {"formula": "Cu5Zn8", "space_group": "I-43m", "share_of_atoms": 0.391, "formation_energy_eV_per_atom": -0.126, "structure_is_from": "the Materials Project"}, {"formula": "Cu3Zn", "space_group": "Pm-3m", "share_of_atoms": 0.18, "formation_energy_eV_per_atom": -0.076, "structure_is_by_analogy": true}], "energy_above_that_mixture_meV_per_atom": 66}, "notes_on_the_results": {"notes": ["No lower state came from starting with parallel spins."]}, "run_times": {"relaxation_and_ground_state": ["The learned potential PET-MAD, first guess at the structure, which DFT may not use (14 atoms): 10 s on 4 vCPUs (Intel Xeon).", "r²SCAN single point, 4 runs (14 atoms): from 12 s (200 k-points, light settings) to 31 s (96 k-points, spin-polarised) on 4 vCPUs (Intel Xeon), summing to 78 s.", "r²SCAN single point (14 atoms, 588 k-points): 10 s on 16 vCPUs (AMD EPYC).", "r²SCAN relaxation, 2 runs (14 atoms, 5 steps): 9 s (243 k-points) and 12 s (588 k-points) on 16 vCPUs (AMD EPYC).", "r²SCAN single point with band energies (14 atoms, 324 k-points, bands at 168 k-points): 13 s on 16 vCPUs (AMD EPYC).", "Together these used 18 vCPU-minutes."]}}